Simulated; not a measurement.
{"formula": "Y2Au3Zn4Ga", "space_group": "P-4m2", "property": "electric field gradients and quadrupole couplings", "method": {"name": "r²SCAN", "program": "dft", "known_error": "These runs use's own PAW data, which differ from the ground state's."}, "notes": ["The gradients are for atoms at rest. Vzz is the tensor's principal value of largest size. A coupling is the size of eQVzz/h, for the isotope's tabulated quadrupole moment Q (Stone, IAEA, INDC(NDS)-0833, 2021). A site's number counts its element's sites in the structure's order.", "Spin–orbit coupling is left out, which can move the gradients at and beside Au. In our tests it moved some heavy elements' by next to nothing, and Bi's in Bi₂Se₃ by over half."], "caution": "Some of these results are doubtful; see the notes after them.", "values": {"sites": {"Y": {"Vzz_1e21_V_per_m2": 5.23, "asymmetry": 0.07}, "Au1": {"Vzz_1e21_V_per_m2": -13.2, "asymmetry": 0.0, "Vzz_axis": "along c", "isotope": "197Au", "quadrupole_coupling_size_MHz": 175, "highest_NQR_line_MHz": 87.3}, "Au2": {"Vzz_1e21_V_per_m2": -13.3, "asymmetry": 0.15, "Vzz_axis": "along c (towards a neighbouring Zn)", "isotope": "197Au", "quadrupole_coupling_size_MHz": 176, "highest_NQR_line_MHz": 88.4}, "Zn1": {"Vzz_1e21_V_per_m2": -2.92, "asymmetry": 0.0, "isotope": "67Zn", "quadrupole_coupling_size_MHz": 8.61, "highest_NQR_line_MHz": 2.58}, "Zn2": {"Vzz_1e21_V_per_m2": -2.5, "asymmetry": 0.0, "isotope": "67Zn", "quadrupole_coupling_size_MHz": 7.37, "highest_NQR_line_MHz": 2.21}, "Zn3": {"Vzz_1e21_V_per_m2": 2.43, "asymmetry": 0.64, "isotope": "67Zn", "quadrupole_coupling_size_MHz": 7.17, "highest_NQR_line_MHz": 2.01}, "Ga": {"Vzz_1e21_V_per_m2": -4.13, "asymmetry": 0.0, "isotope": "69Ga", "quadrupole_coupling_size_MHz": 17.1, "highest_NQR_line_MHz": 8.54}}}, "structure": {"cell": {"a": 4.061, "c": 11.472}, "sites": [["Y", "2g", 0, 0.5, 0.2432], ["Au", "1a", 0, 0, 0], ["Au", "2g", 0, 0.5, 0.6451], ["Zn", "1c", 0.5, 0.5, 0.5], ["Zn", "1d", 0, 0, 0.5], ["Zn", "2g", 0, 0.5, 0.8635], ["Ga", "1b", 0.5, 0.5, 0]], "relaxed_in": "r²SCAN", "starting_structure": "a calculated one from the Alexandria database"}, "ground_state": {"method": "r²SCAN", "program": "dft", "energy_above_hull_meV_per_atom": 53, "magnetic_order": "none"}, "notes_on_the_results": {"notes": ["By Löwdin's projections in the DFT code, Au1's d orbitals hold 9.66 electrons, and dxy + dx²−y² − (dxz + dyz)/2 − dz² is −0.01, with z along the axis of Vzz; Au2's d orbitals hold 9.69 electrons, and dxy + dx²−y² − (dxz + dyz)/2 − dz² is 0.00, with z along the axis of Vzz. These counts move charge from anions to cations, so they compare only between sites with like neighbours, and to about 0.03 electron. A positive imbalance makes Vzz more positive, but uneven p orbitals, which aren't counted, often outweigh it.", "The gradient at Au1 and Au2 is less sure than the known error says. Those of linear gold(I) were 11 to 38% too small, and those of square-planar gold(III) up to 1.9 mm/s off, most of all where the measured one is near zero.", "At Y, Zn1, Zn2, Zn3 and Ga, a coarser mesh of k-points may change the gradient by up to a quarter, or by 0.04 × 10²¹ V/m² where it is small."]}, "run_times": {"this_property": ["r²SCAN single point with electric field gradients (10 atoms, 1,960 k-points): 2.4 min on 4 vCPUs (Intel Xeon).", "r²SCAN single point with electric field gradients on a coarser k-mesh as a check (10 atoms, 968 k-points): 1.7 min on 4 vCPUs (Intel Xeon).", "r²SCAN single point (10 atoms, 432 k-points): 45 s on 4 vCPUs (AMD EPYC).", "Together these used 19 vCPU-minutes."]}}